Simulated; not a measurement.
{"formula": "LiCl", "space_group": "Fm-3m", "property": "infrared spectrum", "method": {"name": "r²SCAN, from the harmonic vibrations at Γ and the Born charges", "program": "dft", "known_error": "In our tests of r²SCAN on 200 measured infrared and Raman lines of 41 crystals, half of the frequencies were within 1.6% and nine in ten within 7%, soft ones worst, but no intensity was compared with a measurement."}, "notes": ["By symmetry, the optical modes are T1u, seen in infrared spectra alone.", "The lines are at their harmonic, transverse frequencies. Stability away from Γ wasn't calculated. Intensities are areas, averaged over directions and for a mole of the formula as it's written. A relative one has the largest as 100. Only the main shares of the kinetic energy are given.", "The remaining notes are on the crystal's structure and ground state.", "The gap of a halide in r²SCAN is typically 25 to 35% too narrow, by our tests."], "values": {"infrared_active_lines": 1, "strongest_line_cm-1": 192, "its_intensity_km_per_mol": 692, "total_intensity_km_per_mol": 692, "highest_polar_longitudinal_frequency_cm-1": 400, "lines": [{"frequency_cm-1": 192, "symmetry": "T1u", "relative_intensity": 100, "raman_active": false, "kinetic_energy": "Li 84%, Cl 16%"}]}, "measured": ["The measured highest infrared-active phonon that isn't an LO mode is 201 cm⁻¹, by far-infrared transmission, on a film (Fuller, thesis, 1965).", "A measured frequency includes anharmonicity, which a harmonic one leaves out, and a mode that the measurement doesn't see can lie higher.", "Measured: zone-centre LO phonon 398 cm⁻¹ (NaCl type, infrared reflectivity oscillator fit).", "Measured: zone-centre LO phonon 398 cm⁻¹ (derived from TO frequency and measured dielectric constants, Lyddane-Sachs-Teller relation)."], "structure": {"cell": {"a": 5.113}, "sites": [["Li", "4a", 0, 0, 0], ["Cl", "4b", 0.5, 0.5, 0.5]], "relaxed_in": "r²SCAN", "starting_structure": "a measured one from the Crystallography Open Database"}, "ground_state": {"method": "r²SCAN", "program": "dft", "energy_above_hull_meV_per_atom": 0, "magnetic_order": "none"}, "notes_on_the_results": {"notes": ["The Born charges, as means over directions and each element's atoms, are 1.17 for Li and −1.17 for Cl. A flat surface's strongest phonon polariton, at which the permittivity is −1, lies at 358 cm⁻¹."]}, "run_times": {"this_property": ["r²SCAN DFPT Γ-point phonons, permittivity and Born charges with their ground state (2 atoms, 7×7×7 k-mesh, further k-points of its own for the field's response): 6 s on 4 vCPUs (Intel Xeon 6975P-C)."]}}